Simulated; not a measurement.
{"formula": "CeCoIn5", "space_group": "P4/mmm", "property": "relaxed structure and ground state", "method": {"name": "r²SCANh", "program": "dft", "in_general": "The crystal is relaxed with density functional theory in a plane-wave PAW code, using r²SCANh, a hybrid of r²SCAN with a tenth of exact exchange, with spin. DFT starts from a learned potential's guess (PET-MAD or PET-OMat) where that lies near the starting structure, and from the starting structure too where the guess goes far. A few collinear magnetic orders are tried wherever a moment survives, and the relaxation keeps the starting symmetry unless such an order lowers it. All this is at 0 K, for perfectly ordered crystals, without zero-point energy, spin–orbit coupling, a Hubbard U or long-range dispersion forces. Here r²SCAN relaxes each crystal first and searches its magnetic orders. r²SCANh then relaxes it again on a coarser k-mesh, and its energy is corrected to the usual mesh by the change that r²SCAN shows between the two. That leaves an error of about 2 meV per atom in an insulator, and up to 20 in a metal. Where both functionals give a crystal no moments and a gap of over 0.15 eV, and r²SCAN shows that the coarser mesh displaces its structure, that is corrected in the same way.", "caveats": ["Elemental Ce has several states of the f electrons in r²SCANh, and we haven't checked that the lowest is found. So a formation energy is less sure than usual.", "In a magnetic alloy or element, r²SCANh has several states of the d orbitals, and one of lower symmetry may lie below this one. In our tests in HSE06 one did in four of eight such metals, by 0.04 to 0.21 eV per atom.", "The hcp Co that was compared keeps the crystal's symmetry. In our tests in HSE06, a state of its d orbitals with lower symmetry lay up to 0.11 eV per atom below that, though still above fcc Co."]}, "notes": ["Ce's 4f electrons are in the valence. Functionals often place such levels poorly, and we haven't tested r²SCANh on them.", "The hcp Co that was compared keeps the crystal's symmetry. In our tests in HSE06, a state of its d orbitals with lower symmetry lay up to 0.11 eV per atom below that, though still above fcc Co.", "Elemental Ce has several states of the f electrons in r²SCANh, and we haven't checked that the lowest is found. So a formation energy is less sure than usual."], "values": {"volume_Å3_per_atom": 23.41, "density_g_per_cm3": 7.83, "formation_energy_eV_per_atom": -0.365, "band_gap_eV": 0.0, "magnetic_order": "antiferromagnetic", "net_spin_moment_μB_per_formula_unit": 0.0, "largest_atomic_spin_moment_μB": 1.7}, "structure": {"cell": {"a": 4.674, "c": 7.502}, "sites": [["Ce", "1a", 0, 0, 0], ["Co", "1b", 0, 0, 0.5], ["In", "1c", 0.5, 0.5, 0], ["In", "4i", 0, 0.5, 0.307]], "relaxed_in": "r²SCANh", "starting_structure": "a measured one from the Crystallography Open Database", "before_relaxation": {"space_group": "P4/mmm", "cell": {"a": 4.601, "c": 7.54}, "sites": [["Ce", "1a", 0, 0, 0], ["Co", "1b", 0, 0, 0.5], ["In", "1c", 0.5, 0.5, 0], ["In", "4i", 0, 0.5, 0.3103]]}}, "measured": ["Measured at an unlisted temperature: a = 4.601 Å and c = 7.540 Å (Izvestiya Akademii Nauk SSSR, Metally, page 213, 1989; COD 1524640). The relaxed volume is 2.7% larger. In the measured cell, the relaxed fractional coordinates put every atom within 0.03 Å of its measured place."], "notes_on_the_results": {"notes": ["Relaxed CeCoIn₅: space group P4/mmm, 7 atoms in the primitive cell, 23.41 Å³ per atom, 7.83 g/cm³", "Neighbours: Ce has 12 In (8 at 3.28 and 4 at 3.30 Å). Co has 8 In at 2.75 Å [cube]. In1 has 8 In at 3.28 Å and 4 Ce at 3.30 Å [cuboctahedron]. In2 has 2 Co at 2.75 Å, 7 In (1 at 2.90, 2 at 3.28 and 4 at 3.30 Å) and 2 Ce at 3.28 Å. The shortest Ce–Co distance is 3.75 Å.", "Formation energy: −0.365 eV per atom, from double hcp Ce (space group P6_3/mmc, ferrimagnetic in the lowest state that our search found in r²SCANh; r²SCANh puts this form 228 meV per atom lower than fcc Ce), ferromagnetic fcc Co (space group Fm-3m; r²SCANh puts this form 136 meV per atom lower than hcp Co) and tetragonal In (space group I4/mmm).", "Magnetism: antiferromagnetic, with no net moment. Co spins are opposed in all of the Co–Co pairs at 4.67 Å and in none at 6.61 Å. Ce spins are opposed in all of the Ce–Ce pairs at 4.67 Å and in none at 6.61 Å. The spins form alternating (110) layers, 3.3 Å apart. The moments within atomic spheres, whose radii are about 0.4 of each atom's shortest bond and so grow with it, are Ce ±1.05, Co ±1.70 μB. This order is the lowest that a search in r²SCAN found from seven collinear starts.", "A second start, with a U on the open shells, didn't converge in at least one of the states that were compared. So a lower state may have been missed, which can lie 0.2 eV per atom below this one. In a magnetic alloy or element, r²SCANh has several states of the d orbitals, and one of lower symmetry may lie below this one. In our tests in HSE06 one did in four of eight such metals, by 0.04 to 0.21 eV per atom.", "r²SCANh began from r²SCAN's result, and ran on a coarser k-mesh. r²SCAN doesn't end in one state on that mesh and on the usual one, so it can't correct the energy for that mesh, which may leave it off by up to 50 meV per atom.", "r²SCAN had relaxed the crystal to 22.99 Å³ per atom.", "Band gap (r²SCANh): none, so it is a metal."]}, "run_times": {"this_calculation": ["r²SCAN single point, 12 runs: from 9 s (7 atoms, 192 k-points, light settings) to 5.2 min (14 atoms, 54 k-points, spin-polarised) on 4 vCPUs (AMD EPYC), summing to 20 min.", "r²SCAN single point, 3 runs (14 atoms, spin-polarised): from 29 s (288 k-points) to 40 s (128 k-points, light settings) on 16 vCPUs, summing to 1.8 min.", "r²SCAN relaxation, 3 runs (spin-polarised): from 62 s (14 atoms, 128 k-points, 5 steps) to 2.6 min (7 atoms, 576 k-points, 4 steps) on 16 vCPUs, summing to 4.7 min.", "r²SCANh single point, 3 runs (spin-polarised): from 5.0 min (7 atoms, 108 k-points) to 15 min (14 atoms, 54 k-points) on 16 vCPUs, summing to 34 min.", "PBEsol+U single point, 4 runs (spin-polarised): from 4 s (7 atoms, 18 k-points) to 15 s (14 atoms, 8 k-points) on 4 vCPUs (AMD EPYC), summing to 31 s.", "PBEsol+U search for the lowest filling of the orbitals, 2 runs (spin-polarised, light settings): 18 s (7 atoms, 18 k-points) and 50 s (14 atoms, 8 k-points) on 4 vCPUs (Intel Xeon).", "r²SCANh single point, with its SCF unconverged, 2 runs (7 atoms, 108 k-points, spin-polarised): 73 to 86 s each on 16 vCPUs.", "r²SCANh relaxation, with its SCF unconverged (14 atoms, 54 k-points, spin-polarised): 2.1 min on 16 vCPUs (Intel Xeon).", "r²SCANh relaxation, 2 runs (spin-polarised): 10 min (7 atoms, 108 k-points, 5 steps) and 12 min (14 atoms, 54 k-points, 4 steps) on 16 vCPUs.", "Together these used 19 vCPU-hours."]}}